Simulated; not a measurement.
{"formula": "CrN", "space_group": "Fm-3m", "property": "the optical frequencies, with the atoms that move in each", "method": {"name": "lattice dynamics at Γ, starting from the crystal as relaxed in r²SCAN", "program": "our DFT code", "run_in": "r²SCAN", "as_run": ["Our DFT code calculated the vibrations at Γ from displacements in r²SCAN, for the relaxed crystal, in its magnetic order and averaged over that order's domains."], "in_general": "The harmonic frequencies at the zone centre of the primitive cell are calculated in the ground state's own method and magnetic order, for a metal or an insulator. They leave out the longitudinal shift, anharmonicity and the rest of the zone, so they can't show that a crystal is stable. Against 15 or more crystals' measurements, r²SCAN's and HSE06's highest frequency was typically 2 or 3% off, more if soft. Our DFT code gives the force constants, or VASP the forces on displaced atoms, from which our own scripts take them. The scripts impose the crystal's symmetry and the acoustic sum rule, and find the modes."}, "notes": ["Our DFT code calculated the vibrations at Γ from displacements in r²SCAN, for the relaxed crystal, in its magnetic order and averaged over that order's domains."], "values": {"lowest_optical_vibration_at_Γ_in_cm⁻¹": 382, "highest_vibration_at_Γ_without_the_longitudinal_shift_in_cm⁻¹": 382}, "structure": {"cell": {"a": 4.142}, "sites": [["Cr", "4a", 0, 0, 0], ["N", "4b", 0.5, 0.5, 0.5]], "relaxed_in": "r²SCAN", "starting_structure": "a measured one from the Crystallography Open Database"}, "notes_on_the_results": {"notes": ["Optical vibrations at Γ in cm⁻¹: 382 (×3). Its kinetic energy is 79% N and 21% Cr. In a polar crystal these are the transverse frequencies.", "Each element's frequency in cm⁻¹, if one of its atoms moved in every primitive cell, all in step, with the other atoms held, as a root mean square over sites and directions: Cr 176 and N 339. That leaves out the forces between an atom and its own copies, the nearest 2.9 Å away, so an atom that moved alone could be far faster. The root mean square of all the frequencies at Γ, with the three acoustic ones as zero, is 270 cm⁻¹."]}, "run_times": {"this_calculation": ["Our DFT code, r²SCAN finite-difference Γ-point phonons with their ground state (8 atoms, 540 k-points, spin-polarised): 96 s on 16 vCPUs (Intel Xeon)."]}}